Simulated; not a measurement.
{"formula": "MgAg2Zn10", "space_group": "Fmmm", "property": "Bader charges", "method": {"name": "r²SCAN, with Bader's analysis of the density", "program": "our DFT code", "known_error": "In our tests on over 100 crystals, our DFT code's and VASP's mean charges of an element differed by 0.01 e in the median, and by about 0.3 e at most, in perchlorates, where our DFT code's match a calculation with all the electrons."}, "notes": ["Sites are numbered by element in the order of the structure's list, and are given only where an element's atoms differ by 0.05 e or more.", "A Bader charge is not an oxidation state: in a salt it's usually smaller, and in an alloy it also counts how the atoms share the space.", "Our own script averages the atoms' charges, and gives any maximum of the density on a bond between two like atoms of a non-metal or metalloid to those atoms.", "Electrons between the atoms, as in an electride, count as an atom's unless the density has a maximum there."], "structure": {"cell": {"a": 5.38, "b": 12.212, "c": 12.49}, "sites": [["Mg", "4a", 0, 0, 0], ["Ag", "8e", 0.25, 0.25, 0], ["Zn", "8d", 0.25, 0, 0.25], ["Zn", "16m", 0, 0.1072, 0.3864], ["Zn", "16m", 0, 0.1749, 0.1779]], "relaxed_in": "r²SCAN", "starting_structure": "a calculated one from the Alexandria database"}, "values": {"mean_charges_e": {"Mg": 1.58, "Ag": -0.49, "Zn": -0.06}, "charges_of_unlike_sites_e": {"Zn1": -0.16, "Zn2": -0.05, "Zn3": -0.02}, "mean_basin_volumes_Å3": {"Mg": 7.6, "Ag": 18.9, "Zn": 16.0}}, "ground_state": {"method": "r²SCAN", "program": "our DFT code", "energy_above_hull_meV_per_atom": 71, "magnetic_order": "none"}, "run_times": {"this_property": ["Our DFT code, r²SCAN single point with Bader charges (13 atoms, 500 k-points): 19 s on 16 vCPUs (Intel Xeon)."]}}